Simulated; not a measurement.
{"formula": "Mg2Co2In", "space_group": "P4/mbm", "property": "magnetic ordering temperature, exchange couplings and magnons", "method": {"name": "r²SCAN linear response, with a classical Monte Carlo", "program": "The DFT code and UppASD 6.0.2", "known_error": "On insulators it came within a fifth of the measured ordering temperature for 10 of 16 in our first test, but within a quarter for only 3 of 11 in a second, where it gave 0.5 to 5 times the measured one."}, "notes": ["The spins are turned slightly, with all the electrons free to relax, and the energy is mapped on E = −Σ J e·e over pairs of unit vectors, so a positive J favours parallel spins.", "The response is on a k-mesh of 108 points, with 212 empty bands and a smearing of 0.05 eV.", "The Curie–Weiss temperature is much rougher than an ordering temperature, and can have the wrong sign where couplings compete.", "A coupling's neighbours are the number of such pairs that an atom of its first site has, on average.", "With the same couplings, quantum spins S would have mean-field and Curie–Weiss temperatures (S + 1)/S times as large as these classical ones.", "The remaining notes are on the crystal's structure and ground state.", "r²SCAN puts the magnetic metals Cr, Fe and Co too low in energy beside many of their compounds, so one that has been made can seem unstable, most of all where that element is among its competing phases.", "r²SCAN can choose the wrong magnetic order, or give one to a crystal that really has none."], "caution": "Some of these results are doubtful; see the notes after them.", "values": {"neel_temperature_K": 1010, "mean_field_temperature_K": 1580, "curie_weiss_temperature_K": 118, "model_keeps_the_order": true, "magnon_bandwidth_meV": 1070, "fastest_magnon_speed_km_per_s": 160, "slowest_magnon_speed_km_per_s": 130, "mean_spins_with_what_they_induce_μB": {"Co": 1.2}, "chief_couplings": [{"pair": "Co–Co", "distance_Å": 2.2, "neighbours": 1, "spins": "parallel", "J_meV": 182.7}, {"pair": "Co–Co", "distance_Å": 3.59, "neighbours": 4, "spins": "opposed", "J_meV": -31.0}, {"pair": "Co–Co", "distance_Å": 4.13, "neighbours": 2, "spins": "opposed", "J_meV": -22.3}, {"pair": "Co–Co", "distance_Å": 4.68, "neighbours": 2, "spins": "opposed", "J_meV": -15.1}, {"pair": "Co–Co", "distance_Å": 5.08, "neighbours": 2, "spins": "parallel", "J_meV": 16.8}, {"pair": "Co–Co", "distance_Å": 5.48, "neighbours": 8, "spins": "parallel", "J_meV": 3.2}]}, "structure": {"cell": {"a": 6.392, "c": 4.132}, "sites": [["Mg", "4g", 0.1664, 0.6664, 0], ["Co", "4h", 0.3784, 0.8784, 0.5], ["In", "2b", 0, 0, 0.5]], "relaxed_in": "r²SCAN", "starting_structure": "a calculated one from the Alexandria database"}, "ground_state": {"method": "r²SCAN", "program": "dft", "energy_above_hull_meV_per_atom": 160, "magnetic_order": "antiferromagnetic"}, "notes_on_the_results": {"notes": ["In this calculation it is an insulator, with a gap of 0.12 eV. That is judged on a k-mesh, between whose points so narrow a gap may close.", "All of one atom's couplings add up to: Co +409 meV. In such a sum each counts as positive where it favours this order. The model fades them out between 7 and 14 Å, and each sum is of the faded ones, though the chief couplings are given whole. In the model, parallel spins lie 189 meV per spin above this order, with the structure held.", "In the model this order is stable against every small turn, so no spiral, canting or other order lies lower.", "The magnons are from linear spin-wave theory without anisotropy. The highest magnons lie above this calculation's gap of about 0.12 eV, though the theory assumes that they lie far below the electrons' own excitations. So their bandwidth may be far too high.", "The remaining notes are on the crystal's structure and ground state.", "Calculated moments can open a gap as narrow as this crystal's in one that is really a metal, as r²SCAN's do in TaSe₂, though a real gap may also be wider."]}, "run_times": {"this_property": ["r²SCAN single point (20 atoms, 54 k-points, spin-polarised, light settings): 26 s on 4 vCPUs (Intel Xeon).", "r²SCAN single point with exchange couplings (20 atoms, 108 k-points, spin-polarised): 20 min on 16 vCPUs (Intel Xeon).", "UppASD, classical Heisenberg Monte Carlo temperature scan with the model's ground state and spin waves (8 spins and 1,084 couplings per cell, supercells of some thousands of spins): 20 s on 16 vCPUs (AMD EPYC).", "Together these used 5.5 vCPU-hours."]}}